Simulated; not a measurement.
{"formula": "Ti2Ga5", "space_group": "P4/mbm", "property": "relaxed structure and formation energy", "method": {"name": "r²SCAN", "program": "dft", "known_error": "On alloys and other crystals with few anions or none in our tests, it missed measured formation enthalpies by 0.05 eV per atom and volumes by 1.5% on average. Its competing phases and elements may have used any of our builds. Put on one zero, their energies agreed within 0.13 meV per atom in nine of ten, but about one magnetic run in fifty ended in another state."}, "notes": ["A learned potential took the relaxation's first steps, and DFT finished it. No distortion of lower symmetry was looked for, except any that an order of spins or orbitals brings, so the crystal may be unstable against one.", "The hull is built from a list of measured and predicted phases of these elements, in the same method. Most of those were relaxed by a learned potential and then loosely by DFT, which in a few left the potential's cell as it was.", "In our tests the cohesive energies of 22 transition metals missed by 0.4 eV per atom on average, and a compound carries its elements' errors in proportion.", "The states at the Fermi level are averaged over about 0.1 eV.", "A label such as Ga1 counts that element's sites, in the structure's order.", "The formation energy is relative to ω-Ti (lower in r²SCAN than its usual form) and α-Ga.", "Our list of phases has no other structure of this formula, so none was compared."], "caution": "Some of these results are doubtful; see the notes after them.", "values": {"formation_energy_eV_per_atom": -0.412, "energy_above_hull_meV_per_atom": 22, "cohesive_energy_eV_per_atom": 3.78, "band_gap_eV": 0.0, "states_at_fermi_level_per_eV_per_atom": 0.43, "unenhanced_sommerfeld_coefficient_mJ_per_K2_per_mol_of_atoms": 1.01, "density_g_per_cm3": 6.41, "volume_Å3_per_atom": 16.45, "magnetic_order": "antiferromagnetic", "kind_of_order_is_decided_in_this_method": false, "net_moment_μB_per_formula_unit": 0.0, "dimensions_of_bonding": 3, "is_polar": false, "nearest_neighbours_Å": {"Ga–Ga": 2.71, "Ti–Ga": 2.71}, "neighbours": {"Ti": "10 Ga (2 at 2.71, 4 at 2.74 and 4 at 2.79 Å) and 2 Ti at 2.78 Å", "Ga1": "4 Ti at 2.71 Å and 6 Ga (4 at 2.71 and 2 at 2.78 Å)", "Ga2": "6 Ga at 2.71 to 2.98 Å and 4 Ti (2 at 2.74 and 2 at 2.79 Å)"}, "lowest_mixture_of_other_formulas": [{"formula": "TiGa3", "space_group": "I4/mmm", "share_of_atoms": 0.571, "formation_energy_eV_per_atom": -0.397, "structure_is_from": "the Materials Project"}, {"formula": "TiGa2", "space_group": "I4_1/amd", "share_of_atoms": 0.429, "formation_energy_eV_per_atom": -0.483, "structure_is_from": "the Materials Project"}], "energy_above_that_mixture_meV_per_atom": 22}, "structure": {"cell": {"a": 9.098, "c": 2.782}, "sites": [["Ti", "4g", 0.1807, 0.6807, 0], ["Ga", "2c", 0, 0.5, 0.5], ["Ga", "8j", 0.0608, 0.2079, 0.5]], "relaxed_in": "r²SCAN", "before_relaxation": {"source": "a calculated one, made by putting other elements into a structure from the Materials Project or the Crystallography Open Database and relaxing it with the learned potential PET-OMat", "space_group": "P4/mbm", "cell": {"a": 9.201, "c": 2.788}, "sites": [["Ti", "4g", 0.1825, 0.6825, 0], ["Ga", "2c", 0, 0.5, 0.5], ["Ga", "8j", 0.0595, 0.2089, 0.5]]}}, "notes_on_the_results": {"notes": ["The magnetic order is undecided, since the lowest states are too close to rank with confidence. DFT often gives a metal weak moments that the real one lacks, so this one's may not be real."]}, "run_times": {"relaxation_and_ground_state": ["The learned potential PET-MAD, first guess at the structure, which DFT may not use (14 atoms): 14 s on 4 vCPUs (AMD EPYC).", "r²SCAN single point, 8 runs (14 atoms): from 14 s (144 k-points, light settings) to 89 s (144 k-points, spin-polarised, light settings) on 4 vCPUs (Intel Xeon), summing to 4.7 min.", "r²SCAN single point, 10 runs (spin-polarised): from 7 s (28 atoms, 72 k-points, light settings) to 2.4 min (14 atoms, 384 k-points) on 16 vCPUs, summing to 5.2 min.", "r²SCAN relaxation, 3 runs (14 atoms, spin-polarised, 5 steps): from 24 s (162 k-points) to 2.9 min (384 k-points) on 16 vCPUs (Intel Xeon), summing to 4.5 min.", "r²SCAN single point with band energies (14 atoms, 384 k-points, bands at 184 k-points, spin-polarised): 56 s on 16 vCPUs (Intel Xeon).", "Together these used 3.2 vCPU-hours."]}}